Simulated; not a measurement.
{"formula": "Cs3La2CeSe6", "space_group": "C2/m", "property": "effective masses", "method": {"name": "r²SCAN+rVV10 without spin–orbit coupling or phonons, as the bare bands' conductivity masses, averaged over each edge's carriers at 300 K", "program": "The DFT code and BoltzTraP2 26.3.1", "known_error": "We have no test on magnets or on bands as narrow as its holes', whose masses depend strongly on the functional, and whose real carriers often hop as small polarons."}, "notes": ["A carrier's mass is the harmonic mean over directions.", "The distance to the next band is the least at one k-point, among the states within 0.1 eV of the edge.", "A density-of-states mass is that of one band with both spins which would hold as many carriers.", "The moments are held in their order, which a real crystal may have lost at 300 K. Another order, even of nearly the same energy, can halve or double a heavy mass.", "Values are capped at 50 mₑ. A heavier mass is only rough, and the interpolation's noise can make it far too light.", "Coordinates of k are in the reciprocal axes of the conventional cell.", "The remaining notes are on the crystal's structure and ground state.", "r²SCAN leaves the 4f electron of trivalent Ce at the Fermi level, which can make an insulator a metal. A partly filled 4f shell has several states in r²SCAN, and a calculation can end in one that is up to 0.1 eV per atom above the lowest.", "r²SCAN+rVV10 can choose the wrong magnetic order, or give one to a crystal that really has none."], "caution": "Some of these results are doubtful; see the notes after them.", "values": {"electron_mass_mₑ": 1.0, "electron_masses_by_direction_mₑ": {"normal to the ab plane": 0.98, "along a": 1.0, "along b": 1.0}, "electron_density_of_states_mass_mₑ": 1.3, "effective_density_of_conduction_states_at_300_K_per_cm3": 3.8e+19, "conduction_bottom_at": "zone-boundary point k = (0, 1, 0)", "distance_to_the_next_conduction_band_of_its_spin_eV": 0.05, "distance_to_the_conduction_bottom_of_the_other_spin_eV": 0.04, "hole_mass_mₑ": "over 50", "hole_masses_by_direction_mₑ": {"at 7° from the normal to the bc plane": "over 50", "along b": "over 50", "at 7° from c": "over 50"}, "hole_density_of_states_mass_mₑ": 19, "effective_density_of_valence_states_at_300_K_per_cm3": 2e+21, "valence_top_at": "Γ", "distance_to_the_next_valence_band_of_its_spin_eV": 1.55, "distance_to_the_valence_top_of_the_other_spin_eV": 1.52}, "structure": {"cell": {"a": 7.688, "b": 13.317, "c": 8.702, "beta": 107.13}, "sites": [["Cs", "2a", 0, 0, 0], ["Cs", "4g", 0, 0.3328, 0], ["La", "4h", 0, 0.1666, 0.5], ["Ce", "2d", 0, 0.5, 0.5], ["Se", "4i", 0.2336, 0, 0.6928], ["Se", "8j", 0.2295, 0.3346, 0.6926]], "relaxed_in": "r²SCAN+rVV10", "starting_structure": "a calculated one from the Alexandria database"}, "ground_state": {"method": "r²SCAN+rVV10", "program": "dft", "energy_above_hull_meV_per_atom": 0, "magnetic_order": "ferromagnetic", "kind_of_order_is_decided_in_this_method": false}, "notes_on_the_results": {"notes": ["The valence band comes within 0.02 eV of its top at the zone-boundary point k = (0, 1, 0) too.", "Holes, whose edge lies at Γ: 2600 mₑ at 7° from the normal to the bc plane, 3100 along b and 3700 at 7° from c, with a harmonic mean of 3100. Their band comes within 0.02 eV of that edge at the zone-boundary point k = (0, 1, 0), where the gap counts as direct. Their density-of-states mass, that of one band with both spins which would hold as many carriers as all their valleys do, is 18.7 mₑ. At the edge's own wavevector, the next band of its spin lies 1.55 eV lower. Among the states within 0.1 eV of the edge, that vertical distance is no smaller. The other spin's edge lies about 1.52 eV lower.", "HSE06 puts a band edge in another valley, so the masses may differ from these.", "HSE06 puts the valence top in the other spin, so the holes' masses may differ from these.", "The gap of these bands, 0.93 eV, is well under HSE06's, 2.89, so their edges may be other states than the real ones, or have other shapes.", "The conduction band may be cerium's 4f, which r²SCAN misplaces.", "The remaining notes are on the crystal's structure and ground state.", "The magnetic order is undecided, since the lowest states are too close to rank with confidence. The spins lie 7.7 Å or more apart and hardly couple, so they would be paramagnetic at all but the lowest temperatures.", "Beside the open 4f shell of trivalent Ce, the gap in r²SCAN+rVV10 usually opens at the 4f levels, and one of this size was typically a third of HSE06's in our tests."]}, "run_times": {"this_property": ["r²SCAN+rVV10 single point with band energies, 5 runs (12 atoms, 100 k-points, spin-polarised): from 70 s (bands at 52 k-points) to 4.4 min (bands at 320 k-points) on 16 vCPUs (Intel Xeon), summing to 15 min.", "BoltzTraP2, band interpolation and Boltzmann transport (12 atoms, 10 bands, 524 irreducible k-points): 8 s on 4 vCPUs (AMD EPYC).", "Together these used 3.9 vCPU-hours."]}}